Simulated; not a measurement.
{"formula": "Ru4Al13", "space_group": "C2/m", "property": "optical response and colour of a metal", "method": {"name": "r²SCAN", "program": "dft", "known_error": "In our tests on 21 metals, its reflectance near 633 nm missed the measured one by 4 percentage points in the median, but by 19 to 28 in copper, TiN and AuAl₂, and in an earlier test by 38 in VN."}, "notes": ["The spectrum is that of independent particles, without local fields or spin–orbit coupling. The free electrons' damping isn't calculated, but taken as 0.1 eV. The transitions between bands are smeared by 0.1 eV, and their lifetimes, which would smooth peaks and dips, are left out.", "A reflectance is a flat surface's at normal incidence, and the colour is that of its mirror reflection in daylight. They and ε are means over polarisations. The film is free-standing and has that mean ε, and the sunlight is AM1.5G. The sphere is far smaller than the wavelength, and a value for a range is a mean over photon energy.", "The lowest plasmon is taken as the first energy at which ε₁ rises through zero with an ε₂ under 2, or under 5 if that zero is sharp. The strongest peak of energy loss can lie far higher. Over 8 eV ε₁ often grazes zero, so the plasmon can be many eV wide, and another zero could have counted. Its energy hasn't been tested against measurement.", "The remaining notes are on the crystal's structure and ground state.", "A crystal with this formula and space group has been made, but this one began from another, predicted structure, and needn't have the same arrangement of atoms."], "values": {"unscreened_plasma_energy_of_free_electrons_eV": 3.28, "least_unscreened_plasma_energy_over_polarisations_eV": 1.96, "polarisation_of_plasmon_and_onset": "in the direction in which the crystal conducts best", "lowest_plasmon_eV": 18.88, "interband_onset_eV": null, "reflectance_percent": {"450 nm": 41, "550 nm": 41, "633 nm": 40, "650 nm": 40}, "permittivity_at_633_nm": {"ε1": 11, "ε2": 11}, "interband_ε2": {"0.5 eV": 31, "0.75 eV": 16, "1 eV": 10, "1.25 eV": 9.8, "1.5 eV": 9.7, "2 eV": 11, "3 eV": 14, "5 eV": 17}, "colour_CIELAB": {"L*": 70, "a*": -1, "b*": -1, "C*": 1}, "sunlight_absorbed_by_an_opaque_piece_percent": 56, "daylight_through_a_10_nm_film_percent": 32, "width_of_hyperbolic_range_eV": 0.12, "absorption_of_a_small_sphere_in_water_um2_per_um3": {"400 to 700 nm": 9.3, "700 to 1350 nm": 6.5}, "mean_interband_ε2_from_800_to_2500_nm": 14}, "structure": {"cell": {"a": 17.539, "b": 4.177, "c": 7.837, "beta": 116.2}, "sites": [["Ru", "4i", 0.205, 0, 0.7082], ["Ru", "4i", 0.4896, 0, 0.192], ["Al", "2a", 0, 0, 0], ["Al", "4i", 0.0868, 0, 0.7947], ["Al", "4i", 0.0895, 0, 0.3657], ["Al", "4i", 0.2424, 0, 0.3827], ["Al", "4i", 0.2966, 0, 0.0812], ["Al", "4i", 0.3701, 0, 0.839], ["Al", "4i", 0.4149, 0, 0.4334]], "relaxed_in": "r²SCAN", "starting_structure": "a guess, made by putting other elements into another crystal's structure, and relaxing or resizing it with learned potentials"}, "ground_state": {"method": "r²SCAN", "program": "dft", "energy_above_hull_meV_per_atom": 0, "magnetic_order": "none"}, "notes_on_the_results": {"notes": ["The free electrons' plasma energy is 3.28 eV (4.8 along b, 2.3 along c and 2.0 perpendicular to the bc plane). The plasmon is given for light polarised in the direction in which the crystal conducts best. That polarisation's ε₁ first rises through zero at 1.44 eV, but with an ε₂ of 9.7 that is too damped to count as a plasmon. The lowest zero that is sharp, or has little loss, is the plasmon at 18.88 eV.", "Up to 8 eV, the mean ε₂ of the transitions between bands has a local peak of 17 at 4.8 eV. For light polarised in the direction in which the crystal conducts best, the ε₂ of the transitions between bands is already over 1 at 0.3 eV, the lowest energy that is looked at, so no onset is given. A clear window, in which it stays under 1 just above the plasmon, is looked for only where the plasmon lies under 5 eV.", "At 633 nm, depending on the polarisation, the reflectance runs from 36 to 42%, a contrast of 5 points by the unrounded values.", "Between 0.5 and 5 eV, a small sphere of it in water absorbs with its most prominent peak at 1.48 eV, where its cross-section for each volume is 7.8 μm² per μm³ and ε is 0.66 + 9.5i for the polarisation that absorbs most. By 5 eV that cross-section has risen further, to 30. The sphere's plasmon needs ε₁ near −3.5 and a small ε₂.", "From 0.90 eV to 1.02 eV the crystal is hyperbolic: ε₁ is negative for one polarisation and positive for another, and in both larger in size than ε₂. The loss matters least at 0.96 eV, where ε is −16 + 13i along b and 11 + 8.6i at 54° from c. Its lower end is set by the positive ε₁, and just beyond it ε is 9.1 + 9.1i at 55° from c. Its upper end is set by the negative ε₁, and just beyond it ε is −12 + 12i along b."]}, "run_times": {"this_property": ["r²SCAN single point with independent-particle optics (17 atoms, 288 k-points, 152 bands, k·p interpolation between the k-points): 67 s on 16 vCPUs (AMD EPYC)."]}}